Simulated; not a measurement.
{"formula": "La3Ru3Zn", "space_group": "P2_1/m", "property": "Mössbauer parameters", "of": {"nucleus": "99Ru"}, "method": {"name": "r²SCAN", "program": "dft", "known_error": "In our tests its isomer shifts missed 11 measured ones by 0.06 mm/s on average, of a range of 1.9."}, "notes": ["The parameters are for atoms at rest. Velocities are for the γ ray of 89.4 keV. The coupling is eQVzz, for the excited level's tabulated quadrupole moment Q of +231 mb (Stone, IAEA, INDC(NDS)-0833, 2021). A site's number counts its element's sites in the structure's order.", "The isomer shift is against Ru metal, from the density at the nucleus by a straight line that is fitted to the measured shifts of 11 sites. Four of those are complex ions, which we calculated in salts of our own choice. We haven't compared this nucleus's calculated couplings with measured ones.", "Where the asymmetry is near 1, the signs and Vzz's axis say little."], "caution": "Some of these results are doubtful; see the notes after them.", "structure": {"cell": {"a": 4.393, "b": 13.232, "c": 5.807, "beta": 111.59}, "sites": [["La", "2e", 0.0578, 0.25, 0.0456], ["La", "4f", 0.3092, 0.101, 0.6049], ["Ru", "2e", 0.8168, 0.25, 0.4359], ["Ru", "4f", 0.4276, 0.5861, 0.8192], ["Zn", "2a", 0, 0, 0]], "relaxed_in": "r²SCAN", "starting_structure": "a calculated one from the Alexandria database"}, "values": {"sites": {"Ru1": {"isomer_shift_mm_per_s": 0.16, "quadrupole_coupling_mm_per_s": 0.29, "Vzz_1e21_V_per_m2": 3.73, "asymmetry": 0.97}, "Ru2": {"isomer_shift_mm_per_s": -0.04, "quadrupole_coupling_mm_per_s": 0.93, "Vzz_1e21_V_per_m2": 12.0, "asymmetry": 0.77, "Vzz_axis": "at 90° to its shortest bond (to Zn)"}}, "mean_isomer_shift_mm_per_s": 0.03}, "ground_state": {"method": "r²SCAN", "program": "dft", "energy_above_hull_meV_per_atom": 68, "magnetic_order": "none"}, "notes_on_the_results": {"notes": ["At Ru1 the asymmetry is so near 1 that the quadrupole coupling and Vzz have no sign.", "By Löwdin's projections, Ru1's d orbitals hold 7.48 electrons, and dxy + dx²−y² − (dxz + dyz)/2 − dz² is +0.16, with z along the axis of Vzz; Ru2's d orbitals hold 7.56 electrons, and dxy + dx²−y² − (dxz + dyz)/2 − dz² is −0.10, with z along the axis of Vzz. These counts move charge from anions to cations, so they compare only between sites with like neighbours, and to about 0.03 electron. A positive imbalance makes Vzz more positive, but uneven p orbitals, which aren't counted, often outweigh it.", "The remaining notes are on the crystal's structure and ground state.", "The crystal's relaxation began in space group Cmcm with 14 atoms in the primitive cell, and didn't keep that symmetry."]}, "run_times": {"this_property": ["r²SCAN single point with electric field gradients, 2 runs (28 atoms): 41 s (108 k-points) and 92 s (160 k-points) on 16 vCPUs (Intel Xeon).", "r²SCAN single point (28 atoms, 160 k-points): 77 s on 16 vCPUs (AMD EPYC).", "Together these used 56 vCPU-minutes."]}}